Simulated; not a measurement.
{"formula": "C30H32Cl2Cu2N6O2S2", "space_group": "C2/m", "property": "orbital make-up of the electronic states", "method": {"name": "r²SCAN+rVV10, with Löwdin's projections of the states", "program": "our DFT code", "known_error": "In our tests on 61 crystals, our DFT code and VASP agreed within 0.05 eV on a centre and 1 point on a share nine times in ten, but another choice of orbitals often changes a share by 10 to 60% of itself, and typically moves a centre by 0.1 eV, or by 0.3 for an early metal's d and 0.7 for a metal's p."}, "notes": ["Our DFT code projects the states on free atoms' orbitals, made orthogonal by Löwdin's method, and our own script averages over energy, so counts and shares are approximate.", "A shell's centre is the mean energy of the middle 80% of its filled states, over all its element's atoms, and its marks are the means around their 10% and 90% points. Its count includes its share of the bonds, so a formally empty shell has one too.", "Energies are from the valence-band top, and states are counted down to −12 eV. A shell may have gaps between its marks, so its centre is a mean and needn't be a level. Weight in a distant band can pull a mark far out, and the centre too.", "The shares of the highest filled and the lowest empty state are means over any states that are degenerate with them. Those within 0.3 eV can differ, since a flatter band nearby can outweigh that state.", "The rest of the states lies in shells that aren't named, such as most elements' outer s, or in no orbital, as between the atoms. Most metals' empty p shells aren't projected on, so their neighbours' counts and shares take in part of that weight.", "The remaining notes are on the crystal's structure and ground state.", "r²SCAN binds monovalent Cu in halides too weakly against divalent Cu and the metal, by 0.3 to 0.5 eV for each Cu atom in our tests against measurement. So it makes the real CuCl, CuBr and CuI unstable, and halides with less Cu too stable.", "r²SCAN+rVV10 puts Cu's and Ag's filled d levels too high, so such a compound's gap is typically 0.6 to 1.1 eV too narrow, and can close."], "caution": "Some of these results are doubtful; see the notes after them.", "structure": {"cell": {"a": 10.526, "b": 15.077, "c": 10.632, "beta": 119.71}, "sites": [["N", "4g", 0, 0.1871, 0], ["N", "8j", 0.011, 0.3275, 0.6623], ["H", "8j", 0.1168, 0.2271, 0.4726], ["H", "8j", 0.1026, 0.0796, 0.6486], ["H", "8j", 0.1293, 0.1394, 0.2827], ["H", "8j", 0.1345, 0.3438, 1.0194], ["H", "8j", 0.1397, 0.4192, 0.8178], ["H", "8j", 0.1527, 0.0798, 0.9209], ["H", "8j", 0.1959, 0.0851, 0.5443], ["H", "8j", 0.258, 0.1507, 0.7048], ["Cu", "4h", 0, 0.3969, 0.5], ["C", "4g", 0, 0.0927, 0], ["C", "8j", 0.0032, 0.2334, 0.8874], ["C", "8j", 0.0605, 0.2497, 0.3612], ["C", "8j", 0.0676, 0.2009, 0.2549], ["C", "8j", 0.079, 0.3137, 0.913], ["C", "8j", 0.0806, 0.3574, 0.7998], ["C", "8j", 0.0841, 0.0459, 0.9546], ["C", "8j", 0.2073, 0.0882, 0.652], ["O", "4i", 0.3313, 0, 0.8997], ["S", "4i", 0.3288, 0, 0.7577], ["Cl", "4i", 0.3027, 0, 0.3897]], "relaxed_in": "r²SCAN+rVV10", "starting_structure": "a measured one from the Crystallography Open Database"}, "values": {"filled_shells": {"N 2p": {"electrons_per_atom": 3.1, "centre_eV": -6.1, "lower_mark_eV": -9.6, "upper_mark_eV": -2.4}, "H 1s": {"electrons_per_atom": 0.6, "centre_eV": -7.27, "lower_mark_eV": -10.1, "upper_mark_eV": -5.1}, "Cu 3d": {"electrons_per_atom": 9.7, "centre_eV": -0.78, "lower_mark_eV": -3.1, "upper_mark_eV": -0.1}, "C 2p": {"electrons_per_atom": 2.6, "centre_eV": -6.5, "lower_mark_eV": -9.7, "upper_mark_eV": -3.1}, "O 2p": {"electrons_per_atom": 4.8, "centre_eV": -4.2, "lower_mark_eV": -7.6, "upper_mark_eV": -1.8}, "S 3p": {"electrons_per_atom": 2.6, "centre_eV": -6.21, "lower_mark_eV": -8.3, "upper_mark_eV": -2.2}, "Cl 3p": {"electrons_per_atom": 5.7, "centre_eV": -3.51, "lower_mark_eV": -4.6, "upper_mark_eV": -1.5}}, "shares_within_0.3_eV_of_the_valence_band_top_percent": {"Cu 3d": 76, "Cl 3p": 8, "N 2p": 7, "C 2p": 3, "H 1s": 1, "the rest": 5}, "shares_within_0.3_eV_of_the_conduction_band_bottom_percent": {"C 2p": 65, "N 2p": 23, "Cu 3d": 4, "S 3p": 1, "Cl 3p": 1, "H 1s": 1, "the rest": 6}, "shares_of_the_highest_filled_state_percent": {"Cu 3d": 72, "Cl 3p": 11, "N 2p": 8, "C 2p": 4, "H 1s": 1, "the rest": 5}, "shares_of_the_lowest_empty_state_percent": {"C 2p": 67, "N 2p": 25, "Cu 3d": 2, "the rest": 5}}, "ground_state": {"method": "r²SCAN+rVV10", "program": "our DFT code", "energy_above_hull_meV_per_atom": 230, "magnetic_order": "none"}, "notes_on_the_results": {"notes": ["What a shell has below the lowest energy that is counted, as in the 2s bands of N, O and F, is left out, so its count can be short. That limit may run through a band here, so the marks and centres of H 1s may depend on it."]}, "run_times": {"this_property": ["Our DFT code, r²SCAN+rVV10 single point with density of states (76 atoms, 48 k-points, 294-point k-mesh for the density of states): 1.8 min on 16 vCPUs (AMD EPYC)."]}}